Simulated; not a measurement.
{"series": "on α-cristobalite SiO₂(101) with 4.9 single silanols per nm²: first GaMe₃ binds at O–H and loses Me as CH₄; and in this step HY replaces the grafted group's Me with Y, releasing CH₄", "what_changes": "the molecule HY", "about": "These values are gathered from the members' own records, and the series may have further members that aren't given here. A pair of members is compared in the methods that have both. The methods disagree on it if two put it in opposite orders, each by more than any stated margin, and it's otherwise too close to tell if one is within that margin. Signs are counted likewise. A percentage is null where the mean size is within the margin. Agreement between methods doesn't show that they're right.", "quantities": [{"quantity": "the barrier from the lowest earlier minimum on the surface to the saddle, in eV", "methods_and_checks": ["Plane-wave PAW DFT on slabs in the DFT code, with no zero-point terms. A learned potential proposed the structures, r²SCAN+rVV10 converged them, and any other method is a single point on those. This sort of step missed our check against measurements. Against 4 measured apparent activation energies, of silanes with silica's OH and of water with Al–CH₃, with zero-point terms added, r²SCAN+rVV10 was off by 0.27 eV on average (31% of their mean size), and too low in 2. On the same structures the error was 0.26 eV (30%) in HSE06-D3(BJ), 0.28 eV (33%) in rev-vdW-DF2, 0.48 eV (56%) in RPBE. Of 5 differences over 0.3 eV between those cases, r²SCAN+rVV10 had the right sign in 3, and was off by 0.45 eV (55%) on average. One reference was measured in supercritical CO₂, and one is our slope through two measured rates. No barrier of a metal precursor, or on a nitride, was checked. As a rough test of energies, one molecule's ligand exchanges in r²SCAN+rVV10 released this share of a whole cycle's measured heat, which includes the film's condensation: 72% for Al₂O₃. RPBE has no dispersion term, so can put a state that dispersion binds, as it does a large adsorbed molecule, far too high. The methods' agreement is therefore also counted without it. A value “on a cluster” is a hybrid's on the slab, corrected to the named method on a cluster that is cut from it, and so isn't independent of that hybrid's."], "members": [{"member": "H₂O", "r²SCAN+rVV10": 1.16, "CCSD(T) on a cluster": 1.47, "HSE06-D3(BJ)": 1.29, "rev-vdW-DF2": 1.15, "RPBE": 1.3, "ωB97M-V": 1.44}, {"member": "NH₃", "r²SCAN+rVV10": 1.27, "CCSD(T) on a cluster": 1.53, "HSE06-D3(BJ)": 1.38, "rev-vdW-DF2": 1.24, "RPBE": 1.42, "ωB97M-V": 1.49}], "agreement": {"margin": 0.03, "all methods but CCSD(T) on a cluster and RPBE": {"on_each_member's_sign": {"agree": 2, "disagree": 0}, "on_each_pair's_order": {"agree": 1, "disagree": 0}}, "all methods": {"on_each_member's_sign": {"agree": 2, "disagree": 0}, "on_each_pair's_order": {"agree": 1, "disagree": 0}}, "HSE06-D3(BJ) against r²SCAN+rVV10": {"on_each_member's_sign": {"agree": 2, "disagree": 0}, "on_each_pair's_order": {"agree": 1, "disagree": 0}, "mean_difference": 0.12, "mean_absolute_difference_as_percent_of_the_mean_size": 9.9, "mean_absolute_difference_in_changes_between_members_as_percent_of_their_mean_size": 18.2}, "rev-vdW-DF2 against r²SCAN+rVV10": {"on_each_member's_sign": {"agree": 2, "disagree": 0}, "on_each_pair's_order": {"agree": 1, "disagree": 0}, "mean_difference": -0.02, "mean_absolute_difference_as_percent_of_the_mean_size": 1.6, "mean_absolute_difference_in_changes_between_members_as_percent_of_their_mean_size": 18.2}, "ωB97M-V against r²SCAN+rVV10": {"on_each_member's_sign": {"agree": 2, "disagree": 0}, "on_each_pair's_order": {"agree": 1, "disagree": 0}, "mean_difference": 0.25, "mean_absolute_difference_as_percent_of_the_mean_size": 20.6, "mean_absolute_difference_in_changes_between_members_as_percent_of_their_mean_size": 54.5}, "CCSD(T) on a cluster against r²SCAN+rVV10": {"on_each_member's_sign": {"agree": 2, "disagree": 0}, "on_each_pair's_order": {"agree": 1, "disagree": 0}, "mean_difference": 0.285, "mean_absolute_difference_as_percent_of_the_mean_size": 23.5, "mean_absolute_difference_in_changes_between_members_as_percent_of_their_mean_size": 45.5}, "RPBE against r²SCAN+rVV10": {"on_each_member's_sign": {"agree": 2, "disagree": 0}, "on_each_pair's_order": {"agree": 1, "disagree": 0}, "mean_difference": 0.145, "mean_absolute_difference_as_percent_of_the_mean_size": 11.9, "mean_absolute_difference_in_changes_between_members_as_percent_of_their_mean_size": 9.1}}}, {"quantity": "the largest rise on the whole way from the reactants to the products, any desorption included, in eV", "methods_and_checks": ["Plane-wave PAW DFT on slabs in the DFT code, with no zero-point terms. A learned potential proposed the structures, r²SCAN+rVV10 converged them, and any other method is a single point on those. This sort of step missed our check against measurements. Against 4 measured apparent activation energies, of silanes with silica's OH and of water with Al–CH₃, with zero-point terms added, r²SCAN+rVV10 was off by 0.27 eV on average (31% of their mean size), and too low in 2. On the same structures the error was 0.26 eV (30%) in HSE06-D3(BJ), 0.28 eV (33%) in rev-vdW-DF2, 0.48 eV (56%) in RPBE. Of 5 differences over 0.3 eV between those cases, r²SCAN+rVV10 had the right sign in 3, and was off by 0.45 eV (55%) on average. One reference was measured in supercritical CO₂, and one is our slope through two measured rates. No barrier of a metal precursor, or on a nitride, was checked. As a rough test of energies, one molecule's ligand exchanges in r²SCAN+rVV10 released this share of a whole cycle's measured heat, which includes the film's condensation: 72% for Al₂O₃. RPBE has no dispersion term, so can put a state that dispersion binds, as it does a large adsorbed molecule, far too high. The methods' agreement is therefore also counted without it. A value “on a cluster” is a hybrid's on the slab, corrected to the named method on a cluster that is cut from it, and so isn't independent of that hybrid's."], "members": [{"member": "H₂O", "r²SCAN+rVV10": 1.16, "CCSD(T) on a cluster": 1.47, "HSE06-D3(BJ)": 1.29, "rev-vdW-DF2": 1.15, "RPBE": 1.3, "ωB97M-V": 1.44}, {"member": "NH₃", "r²SCAN+rVV10": 1.27, "CCSD(T) on a cluster": 1.53, "HSE06-D3(BJ)": 1.38, "rev-vdW-DF2": 1.24, "RPBE": 1.42, "ωB97M-V": 1.49}], "agreement": {"margin": 0.03, "all methods but CCSD(T) on a cluster and RPBE": {"on_each_member's_sign": {"agree": 2, "disagree": 0}, "on_each_pair's_order": {"agree": 1, "disagree": 0}}, "all methods": {"on_each_member's_sign": {"agree": 2, "disagree": 0}, "on_each_pair's_order": {"agree": 1, "disagree": 0}}, "HSE06-D3(BJ) against r²SCAN+rVV10": {"on_each_member's_sign": {"agree": 2, "disagree": 0}, "on_each_pair's_order": {"agree": 1, "disagree": 0}, "mean_difference": 0.12, "mean_absolute_difference_as_percent_of_the_mean_size": 9.9, "mean_absolute_difference_in_changes_between_members_as_percent_of_their_mean_size": 18.2}, "rev-vdW-DF2 against r²SCAN+rVV10": {"on_each_member's_sign": {"agree": 2, "disagree": 0}, "on_each_pair's_order": {"agree": 1, "disagree": 0}, "mean_difference": -0.02, "mean_absolute_difference_as_percent_of_the_mean_size": 1.6, "mean_absolute_difference_in_changes_between_members_as_percent_of_their_mean_size": 18.2}, "ωB97M-V against r²SCAN+rVV10": {"on_each_member's_sign": {"agree": 2, "disagree": 0}, "on_each_pair's_order": {"agree": 1, "disagree": 0}, "mean_difference": 0.25, "mean_absolute_difference_as_percent_of_the_mean_size": 20.6, "mean_absolute_difference_in_changes_between_members_as_percent_of_their_mean_size": 54.5}, "CCSD(T) on a cluster against r²SCAN+rVV10": {"on_each_member's_sign": {"agree": 2, "disagree": 0}, "on_each_pair's_order": {"agree": 1, "disagree": 0}, "mean_difference": 0.285, "mean_absolute_difference_as_percent_of_the_mean_size": 23.5, "mean_absolute_difference_in_changes_between_members_as_percent_of_their_mean_size": 45.5}, "RPBE against r²SCAN+rVV10": {"on_each_member's_sign": {"agree": 2, "disagree": 0}, "on_each_pair's_order": {"agree": 1, "disagree": 0}, "mean_difference": 0.145, "mean_absolute_difference_as_percent_of_the_mean_size": 11.9, "mean_absolute_difference_in_changes_between_members_as_percent_of_their_mean_size": 9.1}}}, {"quantity": "the saddle's energy from the gas, in eV", "methods_and_checks": ["Plane-wave PAW DFT on slabs in the DFT code, with no zero-point terms. A learned potential proposed the structures, r²SCAN+rVV10 converged them, and any other method is a single point on those. This sort of step missed our check against measurements. Against 4 measured apparent activation energies, of silanes with silica's OH and of water with Al–CH₃, with zero-point terms added, r²SCAN+rVV10 was off by 0.27 eV on average (31% of their mean size), and too low in 2. On the same structures the error was 0.26 eV (30%) in HSE06-D3(BJ), 0.28 eV (33%) in rev-vdW-DF2, 0.48 eV (56%) in RPBE. Of 5 differences over 0.3 eV between those cases, r²SCAN+rVV10 had the right sign in 3, and was off by 0.45 eV (55%) on average. One reference was measured in supercritical CO₂, and one is our slope through two measured rates. No barrier of a metal precursor, or on a nitride, was checked. As a rough test of energies, one molecule's ligand exchanges in r²SCAN+rVV10 released this share of a whole cycle's measured heat, which includes the film's condensation: 72% for Al₂O₃. RPBE has no dispersion term, so can put a state that dispersion binds, as it does a large adsorbed molecule, far too high. The methods' agreement is therefore also counted without it. A value “on a cluster” is a hybrid's on the slab, corrected to the named method on a cluster that is cut from it, and so isn't independent of that hybrid's."], "members": [{"member": "H₂O", "r²SCAN+rVV10": 0.28, "CCSD(T) on a cluster": 0.63, "HSE06-D3(BJ)": 0.39, "rev-vdW-DF2": 0.34, "RPBE": 0.67, "ωB97M-V": 0.61}, {"member": "NH₃", "r²SCAN+rVV10": 0.25, "CCSD(T) on a cluster": 0.52, "HSE06-D3(BJ)": 0.32, "rev-vdW-DF2": 0.28, "RPBE": 0.68, "ωB97M-V": 0.52}], "agreement": {"margin": 0.03, "all methods but CCSD(T) on a cluster and RPBE": {"on_each_member's_sign": {"agree": 2, "disagree": 0}, "on_each_pair's_order": {"agree": 0, "disagree": 0, "too_close_to_tell": 1}}, "all methods": {"on_each_member's_sign": {"agree": 2, "disagree": 0}, "on_each_pair's_order": {"agree": 0, "disagree": 0, "too_close_to_tell": 1}}, "HSE06-D3(BJ) against r²SCAN+rVV10": {"on_each_member's_sign": {"agree": 2, "disagree": 0}, "on_each_pair's_order": {"agree": 0, "disagree": 0, "too_close_to_tell": 1}, "mean_difference": 0.09, "mean_absolute_difference_as_percent_of_the_mean_size": 34.0, "mean_absolute_difference_in_changes_between_members_as_percent_of_their_mean_size": 133.3}, "rev-vdW-DF2 against r²SCAN+rVV10": {"on_each_member's_sign": {"agree": 2, "disagree": 0}, "on_each_pair's_order": {"agree": 0, "disagree": 0, "too_close_to_tell": 1}, "mean_difference": 0.045, "mean_absolute_difference_as_percent_of_the_mean_size": 17.0, "mean_absolute_difference_in_changes_between_members_as_percent_of_their_mean_size": 100.0}, "ωB97M-V against r²SCAN+rVV10": {"on_each_member's_sign": {"agree": 2, "disagree": 0}, "on_each_pair's_order": {"agree": 0, "disagree": 0, "too_close_to_tell": 1}, "mean_difference": 0.3, "mean_absolute_difference_as_percent_of_the_mean_size": 113.2, "mean_absolute_difference_in_changes_between_members_as_percent_of_their_mean_size": 200.0}, "CCSD(T) on a cluster against r²SCAN+rVV10": {"on_each_member's_sign": {"agree": 2, "disagree": 0}, "on_each_pair's_order": {"agree": 0, "disagree": 0, "too_close_to_tell": 1}, "mean_difference": 0.31, "mean_absolute_difference_as_percent_of_the_mean_size": 117.0, "mean_absolute_difference_in_changes_between_members_as_percent_of_their_mean_size": 266.7}, "RPBE against r²SCAN+rVV10": {"on_each_member's_sign": {"agree": 2, "disagree": 0}, "on_each_pair's_order": {"agree": 0, "disagree": 0, "too_close_to_tell": 1}, "mean_difference": 0.41, "mean_absolute_difference_as_percent_of_the_mean_size": 154.7, "mean_absolute_difference_in_changes_between_members_as_percent_of_their_mean_size": 133.3}}}, {"quantity": "the adsorption energy, in eV", "methods_and_checks": ["Plane-wave PAW DFT on slabs in the DFT code, with no zero-point terms. A learned potential proposed the structures, r²SCAN+rVV10 converged them, and any other method is a single point on those. This sort of step missed our check against measurements. Against 4 measured apparent activation energies, of silanes with silica's OH and of water with Al–CH₃, with zero-point terms added, r²SCAN+rVV10 was off by 0.27 eV on average (31% of their mean size), and too low in 2. On the same structures the error was 0.26 eV (30%) in HSE06-D3(BJ), 0.28 eV (33%) in rev-vdW-DF2, 0.48 eV (56%) in RPBE. Of 5 differences over 0.3 eV between those cases, r²SCAN+rVV10 had the right sign in 3, and was off by 0.45 eV (55%) on average. One reference was measured in supercritical CO₂, and one is our slope through two measured rates. No barrier of a metal precursor, or on a nitride, was checked. As a rough test of energies, one molecule's ligand exchanges in r²SCAN+rVV10 released this share of a whole cycle's measured heat, which includes the film's condensation: 72% for Al₂O₃. RPBE has no dispersion term, so can put a state that dispersion binds, as it does a large adsorbed molecule, far too high. The methods' agreement is therefore also counted without it. A value “on a cluster” is a hybrid's on the slab, corrected to the named method on a cluster that is cut from it, and so isn't independent of that hybrid's."], "members": [{"member": "H₂O", "note": "In its adsorbed state a bond of the surface's own has already changed.", "r²SCAN+rVV10": -0.89, "CCSD(T) on a cluster": -0.84, "HSE06-D3(BJ)": -0.9, "rev-vdW-DF2": -0.81, "RPBE": -0.63, "ωB97M-V": -0.83}, {"member": "NH₃", "note": "In its adsorbed state a bond of the surface's own has already changed.", "r²SCAN+rVV10": -1.01, "CCSD(T) on a cluster": -1.01, "HSE06-D3(BJ)": -1.06, "rev-vdW-DF2": -0.95, "RPBE": -0.75, "ωB97M-V": -0.97}], "agreement": {"margin": 0.03, "all methods but CCSD(T) on a cluster and RPBE": {"on_each_member's_sign": {"agree": 2, "disagree": 0}, "on_each_pair's_order": {"agree": 1, "disagree": 0}}, "all methods": {"on_each_member's_sign": {"agree": 2, "disagree": 0}, "on_each_pair's_order": {"agree": 1, "disagree": 0}}, "HSE06-D3(BJ) against r²SCAN+rVV10": {"on_each_member's_sign": {"agree": 2, "disagree": 0}, "on_each_pair's_order": {"agree": 1, "disagree": 0}, "mean_difference": -0.03, "mean_absolute_difference_as_percent_of_the_mean_size": 3.2, "mean_absolute_difference_in_changes_between_members_as_percent_of_their_mean_size": 33.3}, "rev-vdW-DF2 against r²SCAN+rVV10": {"on_each_member's_sign": {"agree": 2, "disagree": 0}, "on_each_pair's_order": {"agree": 1, "disagree": 0}, "mean_difference": 0.07, "mean_absolute_difference_as_percent_of_the_mean_size": 7.4, "mean_absolute_difference_in_changes_between_members_as_percent_of_their_mean_size": 16.7}, "ωB97M-V against r²SCAN+rVV10": {"on_each_member's_sign": {"agree": 2, "disagree": 0}, "on_each_pair's_order": {"agree": 1, "disagree": 0}, "mean_difference": 0.05, "mean_absolute_difference_as_percent_of_the_mean_size": 5.3, "mean_absolute_difference_in_changes_between_members_as_percent_of_their_mean_size": 16.7}, "CCSD(T) on a cluster against r²SCAN+rVV10": {"on_each_member's_sign": {"agree": 2, "disagree": 0}, "on_each_pair's_order": {"agree": 1, "disagree": 0}, "mean_difference": 0.025, "mean_absolute_difference_as_percent_of_the_mean_size": 2.6, "mean_absolute_difference_in_changes_between_members_as_percent_of_their_mean_size": 41.7}, "RPBE against r²SCAN+rVV10": {"on_each_member's_sign": {"agree": 2, "disagree": 0}, "on_each_pair's_order": {"agree": 1, "disagree": 0}, "mean_difference": 0.26, "mean_absolute_difference_as_percent_of_the_mean_size": 27.4, "mean_absolute_difference_in_changes_between_members_as_percent_of_their_mean_size": 0.0}}}, {"quantity": "the reaction energy, in eV", "methods_and_checks": ["Plane-wave PAW DFT on slabs in the DFT code, with no zero-point terms. A learned potential proposed the structures, r²SCAN+rVV10 converged them, and any other method is a single point on those. This sort of step missed our check against measurements. Against 4 measured apparent activation energies, of silanes with silica's OH and of water with Al–CH₃, with zero-point terms added, r²SCAN+rVV10 was off by 0.27 eV on average (31% of their mean size), and too low in 2. On the same structures the error was 0.26 eV (30%) in HSE06-D3(BJ), 0.28 eV (33%) in rev-vdW-DF2, 0.48 eV (56%) in RPBE. Of 5 differences over 0.3 eV between those cases, r²SCAN+rVV10 had the right sign in 3, and was off by 0.45 eV (55%) on average. One reference was measured in supercritical CO₂, and one is our slope through two measured rates. No barrier of a metal precursor, or on a nitride, was checked. As a rough test of energies, one molecule's ligand exchanges in r²SCAN+rVV10 released this share of a whole cycle's measured heat, which includes the film's condensation: 72% for Al₂O₃. RPBE has no dispersion term, so can put a state that dispersion binds, as it does a large adsorbed molecule, far too high. The methods' agreement is therefore also counted without it. A value “on a cluster” is a hybrid's on the slab, corrected to the named method on a cluster that is cut from it, and so isn't independent of that hybrid's."], "members": [{"member": "H₂O", "r²SCAN+rVV10": -1.16, "HSE06-D3(BJ)": -1.08, "rev-vdW-DF2": -1.09, "RPBE": -1.12, "ωB97M-V": -1.07}, {"member": "NH₃", "r²SCAN+rVV10": -0.81, "HSE06-D3(BJ)": -0.76, "rev-vdW-DF2": -0.76, "RPBE": -0.73, "ωB97M-V": -0.7}], "agreement": {"margin": 0.03, "all methods but RPBE": {"on_each_member's_sign": {"agree": 2, "disagree": 0}, "on_each_pair's_order": {"agree": 1, "disagree": 0}}, "all methods": {"on_each_member's_sign": {"agree": 2, "disagree": 0}, "on_each_pair's_order": {"agree": 1, "disagree": 0}}, "HSE06-D3(BJ) against r²SCAN+rVV10": {"on_each_member's_sign": {"agree": 2, "disagree": 0}, "on_each_pair's_order": {"agree": 1, "disagree": 0}, "mean_difference": 0.065, "mean_absolute_difference_as_percent_of_the_mean_size": 6.6, "mean_absolute_difference_in_changes_between_members_as_percent_of_their_mean_size": 8.6}, "rev-vdW-DF2 against r²SCAN+rVV10": {"on_each_member's_sign": {"agree": 2, "disagree": 0}, "on_each_pair's_order": {"agree": 1, "disagree": 0}, "mean_difference": 0.06, "mean_absolute_difference_as_percent_of_the_mean_size": 6.1, "mean_absolute_difference_in_changes_between_members_as_percent_of_their_mean_size": 5.7}, "ωB97M-V against r²SCAN+rVV10": {"on_each_member's_sign": {"agree": 2, "disagree": 0}, "on_each_pair's_order": {"agree": 1, "disagree": 0}, "mean_difference": 0.1, "mean_absolute_difference_as_percent_of_the_mean_size": 10.2, "mean_absolute_difference_in_changes_between_members_as_percent_of_their_mean_size": 5.7}, "RPBE against r²SCAN+rVV10": {"on_each_member's_sign": {"agree": 2, "disagree": 0}, "on_each_pair's_order": {"agree": 1, "disagree": 0}, "mean_difference": 0.06, "mean_absolute_difference_as_percent_of_the_mean_size": 6.1, "mean_absolute_difference_in_changes_between_members_as_percent_of_their_mean_size": 11.4}}}]}